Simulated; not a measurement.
{"formula": "La11Ag9Au4", "space_group": "Cmmm", "property": "orbital make-up of the electronic states", "method": {"name": "r²SCAN, with Löwdin's projections of the states", "program": "our DFT code", "known_error": "In our tests on 61 crystals, our DFT code and VASP agreed within 0.05 eV on a centre and 1 point on a share nine times in ten, but another choice of orbitals often changes a share by 10 to 60% of itself, and typically moves a centre by 0.1 eV, or by 0.3 for an early metal's d and 0.7 for a metal's p."}, "notes": ["Our DFT code projects the states on free atoms' orbitals, made orthogonal by Löwdin's method, and our own script averages over energy, so counts and shares are approximate.", "A shell's centre is the mean energy of the middle 80% of its filled states, over all its element's atoms, and its marks are the means around their 10% and 90% points. Its count includes its share of the bonds, so a formally empty shell has one too.", "Energies are from the Fermi level, and states are counted down to −12 eV, or −17 for La 5d. A shell may have gaps between its marks, so its centre is a mean and needn't be a level. Weight in a distant band can pull a mark far out, and the centre too.", "Densities of states are of both spins, and are converged to about 5%, except beside narrow peaks and in dips. Those at the Fermi level are averaged over about 0.1 eV, so beside a steep edge they take in its tail.", "The rest of the states lies in shells that aren't named, such as most elements' outer s, or in no orbital, as between the atoms. Most metals' empty p shells aren't projected on, so their neighbours' counts and shares take in part of that weight.", "The d shell of La is wide enough to take in part of the neighbours' states, so its weight in the filled states and at the Fermi level can be too high.", "The f shell of La is empty in the free atom, so its count is mixed in from other states, and its weight in the filled states and at the Fermi level depends much on the projection.", "These states are calculated without spin–orbit coupling, which would split Au 5d."], "values": {"filled_shells": {"La 5d": {"electrons_per_atom": 2.3, "centre_eV": -1.93, "lower_mark_eV": -5.3, "upper_mark_eV": -0.2}, "La 4f": {"electrons_per_atom": 0.2, "centre_eV": -1.88, "lower_mark_eV": -5.3, "upper_mark_eV": -0.1}, "Ag 4d": {"electrons_per_atom": 9.7, "centre_eV": -4.88, "lower_mark_eV": -5.4, "upper_mark_eV": -4.3}, "Au 5d": {"electrons_per_atom": 9.5, "centre_eV": -5.28, "lower_mark_eV": -5.7, "upper_mark_eV": -4.5}}, "states_at_the_fermi_level_per_eV_per_atom": 0.78, "mean_states_per_eV_per_atom_in_ranges_from_the_fermi_level": {"−1.5 to 0 eV": 0.56, "−0.3 to 0 eV": 0.78, "0 to 0.3 eV": 0.92, "0 to 1.5 eV": 1.12}, "shares_at_the_fermi_level_percent": {"La 5d": 67, "La 4f": 8, "Ag 4d": 3, "Au 5d": 1, "the rest": 22}, "states_at_the_fermi_level_per_eV_per_atom_of_its_element": {"La 5d": 1.13, "La 4f": 0.13, "Ag 4d": 0.06, "Au 5d": 0.054}}, "structure": {"cell": {"a": 14.82, "b": 22.312, "c": 3.894}, "sites": [["La", "2a", 0, 0, 0], ["La", "4g", 0.286, 0, 0], ["La", "4i", 0, 0.1693, 0], ["La", "4i", 0, 0.3656, 0], ["La", "8p", 0.2351, 0.1741, 0], ["Ag", "2c", 0.5, 0, 0.5], ["Ag", "8q", 0.1044, 0.2652, 0.5], ["Ag", "8q", 0.1357, 0.0739, 0.5], ["Au", "8q", 0.1514, 0.4015, 0.5]], "relaxed_in": "r²SCAN", "starting_structure": "a calculated one from the Alexandria database"}, "ground_state": {"method": "r²SCAN", "program": "our DFT code", "energy_above_hull_meV_per_atom": 36, "magnetic_order": "none"}, "notes_on_the_results": {"notes": ["Within 1.5 eV of the Fermi level the density of states, per eV and atom and averaged over about 0.1 eV, is highest (2.23) at the upper end of that range. Within 1.5 eV of the Fermi level it is lowest (0.100) at the lower end of that range."]}, "run_times": {"this_property": ["Our DFT code, r²SCAN single point with density of states (24 atoms, 81 k-points, 612-point k-mesh for the density of states): 3.3 min on 16 vCPUs (Intel Xeon)."]}}